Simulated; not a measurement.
{"formula": "Ti2FeIr2CuIn2", "space_group": "P-4m2", "property": "magnetic ground state among collinear orders", "method": {"name": "r²SCAN", "program": "dft", "known_error": "On metals of V to Ni other than oxides and halides in our tests, it told rightly whether a magnet has a net moment or is an antiferromagnet in 82 of 96, made strong magnets' net moments 14% too large on average, and gave moments to 13 of 22 that have no magnetic order. Its competing phases and elements may have used any of our builds. Put on one zero, their energies agreed within 0.13 meV per atom in nine of ten, but about one magnetic run in fifty ended in another state."}, "notes": ["The moments are spins alone, and a site's is that within a sphere whose radius is about 0.4 of its atom's shortest bond.", "A label such as Ir2 counts that element's sites, in the structure's order.", "The values with spin–orbit coupling rest on a further run, with no atom moved and the spins started along c. All the others leave it out.", "r²SCAN puts the magnetic metals Cr, Fe and Co too low in energy beside many of their compounds, so one that has been made can seem unstable, most of all where that element is among its competing phases.", "Plain r²SCAN's moments in the antiferromagnetic metals that we tested were about right where the measured ones are large, but 1 to 2 μB too high where those are about 2 μB or less. Plain r²SCAN also gives moments, small or large, to many metals that have no magnetic order."], "caution": "Some of these results are doubtful; see the notes after them.", "structure": {"cell": {"a": 4.418, "c": 6.306}, "sites": [["Ti", "2g", 0, 0.5, 0.2423], ["Fe", "1a", 0, 0, 0], ["Ir", "1b", 0.5, 0.5, 0], ["Ir", "1d", 0, 0, 0.5], ["Cu", "1c", 0.5, 0.5, 0.5], ["In", "2g", 0, 0.5, 0.7475]], "relaxed_in": "r²SCAN", "starting_structure": "a calculated one from the Open Quantum Materials Database"}, "values": {"magnetic_order": "antiferromagnetic", "kind_of_order_is_decided_in_this_method": true, "net_moment_μB_per_formula_unit": 0.0, "site_moments_μB": {"Fe": [2.6, -2.6], "Ir2": [0.14, -0.14]}, "with_spin_orbit": {"sizes_of_spin_moments_μB": {"Fe": 2.61}}, "without_it_on_the_same_k_points": {"sizes_of_spin_moments_μB": {"Fe": 2.61}}, "list_of_orders": [{"order": "the ground state's order (spins opposed in all of the Fe–Fe pairs at 4.40 Å and none at 6.36 Å)", "energy_meV_per_magnetic_atom": -97}, {"order": "spins opposed in all of the Fe–Fe pairs at 4.40 Å and all at 6.36 Å", "energy_meV_per_magnetic_atom": -48}, {"order": "parallel spins", "energy_meV_per_magnetic_atom": 0}, {"order": "spins opposed in none of the Fe–Fe pairs at 4.40 Å and all at 6.36 Å", "energy_meV_per_magnetic_atom": 23}]}, "ground_state": {"method": "r²SCAN", "program": "dft", "energy_above_hull_meV_per_atom": 94}, "notes_on_the_results": {"notes": ["By their coarse meshes of k-points, the list's energies can be several meV off.", "Spins are opposed in all of the Fe–Fe pairs at 4.42 Å and in none at 6.25 Å. The spins form alternating (110) layers, 3.1 Å apart.", "This is the lowest state found from 12 collinear starts. The list's distances and energies, per Fe, are from rougher runs with fewer k-points, on the structure relaxed from parallel spins. With the two compared states relaxed and with the full k-points, this state lies 100 meV per Fe below parallel spins. The list leaves out further states, from +79 up."]}}